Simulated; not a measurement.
{"formula": "TlLaS2", "space_group": "R-3m", "property": "band gap", "method": {"name": "HSE06, without phonons or spin–orbit coupling, but for the values that name the coupling", "program": "dft", "known_error": "In our tests on 150 semiconductors to which it gave 1 to 4 eV, HSE06 missed the measured gap by 0.3 eV on average, and was up to about 1 eV too narrow in ionic ones."}, "notes": ["The change that spin–orbit coupling makes to the gap is from HSE06 made self-consistent with it.", "Coordinates of k are in the reciprocal axes of the conventional cell."], "structure": {"cell": {"a": 4.255, "c": 22.075}, "sites": [["Tl", "3a", 0, 0, 0], ["La", "3b", 0, 0, 0.5], ["S", "6c", 0, 0, 0.2361]], "relaxed_in": "r²SCAN+rVV10", "starting_structure": "a calculated one, made by putting other elements into a structure from the Materials Project or the Crystallography Open Database and relaxing it with the learned potential PET-OMat"}, "values": {"band_gap_eV": 2.58, "gap_type": "indirect", "valence_top_at": "zone-boundary point k = (0, 0, 1.5)", "conduction_bottom_at": "zone-boundary point k = (0, 0.5, 1)", "least_direct_gap_eV": 3.2, "least_direct_gap_at": "zone-boundary point k = (0, 0, 1.5)", "band_gap_with_spin_orbit_eV": 2.57, "least_direct_gap_with_spin_orbit_eV": 3.04}, "ground_state": {"method": "r²SCAN+rVV10", "program": "dft", "energy_above_hull_meV_per_atom": 8, "band_gap_eV": 2.24, "band_gap_with_spin_orbit_eV": 2.19, "magnetic_order": "none"}, "run_times": {"this_property": ["HSE06 single point with band energies (4 atoms, 81 k-points, bands at 6 k-points): 7 s on 16 vCPUs (AMD EPYC).", "HSE06 single point with band energies (4 atoms, 32 k-points, bands at 1 k-point): 7 s on 16 vCPUs (AMD EPYC).", "HSE06+SOC single point with band energies (4 atoms, 32 k-points, bands at 1 k-point): 17 s on 16 vCPUs (AMD EPYC).", "Together these used 8.3 vCPU-minutes."]}}